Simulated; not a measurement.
{"formula": "ErTaO4", "space_group": "C2/c", "property": "electric field gradients and quadrupole couplings", "method": {"name": "r²SCAN", "program": "our DFT code", "known_error": "In our tests on 74 crystals, 83 quadrupole couplings of various elements lay typically 10% from the measured ones, and within 25% four times in five, though small ones can be far off."}, "notes": ["The gradients are for atoms at rest. Vzz is the tensor's principal value of largest size. A coupling is the size of eQVzz/h, for the isotope's tabulated quadrupole moment Q (Stone, IAEA, INDC(NDS)-0833, 2021). A site's number counts its element's sites in the structure's order.", "Spin–orbit coupling is left out, which can move the gradients at and beside Ta. In our tests it moved some heavy elements' by next to nothing, and Bi's in Bi₂Se₃ by over half.", "Any hyperfine field from the 4f moments of Er is left out.", "The remaining notes are on the crystal's structure and ground state.", "Er is calculated as trivalent, with its 4f electrons held in the core, so their moment and levels are left out. Its PAW file is pslibrary's, regenerated with an added f projector that was set by agreement with VASP.", "The gap in r²SCAN is usually too narrow, but the 4f levels that are left out, above all Pr's and Tb's, can really lie inside a wide gap, and make the real one narrower still.", "The ground state's values with spin–orbit coupling are our DFT code's without it, plus the changes that VASP finds in r²SCAN, since our DFT code can't add it with our PAW files that hold 4f electrons in the core."], "caution": "Some of these results are doubtful; see the notes after them.", "structure": {"cell": {"a": 6.944, "b": 10.861, "c": 5.038, "beta": 130.93}, "sites": [["Er", "4e", 0, 0.1311, 0.25], ["Ta", "4e", 0, 0.603, 0.25], ["O", "8f", 0.1598, 0.289, 0.6605], ["O", "8f", 0.2452, 0.4687, 0.2148]], "relaxed_in": "r²SCAN", "starting_structure": "a calculated one from the Materials Project"}, "values": {"sites": {"Er": {"Vzz_1e21_V_per_m2": null}, "Ta": {"Vzz_1e21_V_per_m2": -26.1, "asymmetry": 0.25, "isotope": "181Ta", "quadrupole_coupling_size_MHz": 1998, "highest_NQR_line_MHz": 425}, "O1": {"Vzz_1e21_V_per_m2": -1.18, "asymmetry": 0.88, "Vzz_axis": "at 68° to its shortest bond (to Ta)", "isotope": "17O", "quadrupole_coupling_size_MHz": 0.729, "highest_NQR_line_MHz": 0.197}, "O2": {"Vzz_1e21_V_per_m2": -2.38, "asymmetry": 0.21, "Vzz_axis": "at 89° to its shortest bond (to Ta)", "isotope": "17O", "quadrupole_coupling_size_MHz": 1.47, "highest_NQR_line_MHz": 0.439}}}, "ground_state": {"method": "r²SCAN", "program": "our DFT code", "energy_above_hull_meV_per_atom": 0, "magnetic_order_without_4f_moments": "none"}, "notes_on_the_results": {"notes": ["In 10²¹ V/m², Vzz comes out as +6.66 (asymmetry 1.00) at Er. That isn't given as a value, since the 4f electrons are frozen as a round shell, which leaves out their own gradient.", "By Löwdin's projections, O1's p orbital along the axis of Vzz holds 1.67 electrons, and the two across it 1.63 each on average; O2's p orbital along the axis of Vzz holds 1.70 electrons, and the two across it 1.65 each on average. These counts move charge from anions to cations, so they compare only between sites with like neighbours, and to about 0.03 electron. In our tests an imbalance of under 0.2 electron followed the gradient poorly.", "Where the asymmetry is near 1, Vzz's sign and axis say little."]}, "run_times": {"this_property": ["Our DFT code, r²SCAN single point with electric field gradients (12 atoms, 288 k-points): 16 s on 4 vCPUs (AMD EPYC).", "Our DFT code, r²SCAN single point (12 atoms, 288 k-points): 23 s on 4 vCPUs (AMD EPYC).", "Together these used 2.6 vCPU-minutes."]}}